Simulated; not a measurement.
{"formula": "Ag2NiPO4", "space_group": "Pmn2_1", "property": "magnetic ground state among collinear orders", "method": {"name": "r²SCAN+U (U = 2.4 eV on Ni)", "program": "dft", "known_error": "On oxides and halides with a U in our tests, it told rightly whether a magnet has a net moment or is an antiferromagnet in 158 of 184, missed measured ordered moments by 0.3 μB on average, and gave an order to 10 of 11 that really have none. Its competing phases and elements may have used any of our builds. Put on one zero, their energies agreed within 0.13 meV per atom in nine of ten, but about one magnetic run in fifty ended in another state."}, "notes": ["The moments are spins alone, and a site's is that within a sphere whose radius is about 0.4 of its atom's shortest bond.", "A label such as O1 counts that element's sites, in the structure's order."], "caution": "Some of these results are doubtful; see the notes after them.", "values": {"magnetic_order": "antiferromagnetic", "kind_of_order_is_decided_in_this_method": true, "net_moment_μB_per_formula_unit": 0.0, "site_moments_μB": {"Ni": [1.64, -1.64], "O1": [0.04, -0.04], "O2": [0.03, -0.03]}, "list_of_orders": [{"order": "the ground state's order (spins opposed in half of the Ni–Ni pairs at 4.51 Å, all at 4.73 Å, all at 6.21 Å, half at 6.24 Å and all at 7.12 Å)", "energy_meV_per_magnetic_atom": -7.5}, {"order": "spins opposed in half of the Ni–Ni pairs at 4.51 Å, all at 4.73 Å, none at 6.21 Å, half at 6.24 Å and none at 7.12 Å", "energy_meV_per_magnetic_atom": -5.2}, {"order": "spins opposed in half of the Ni–Ni pairs at 4.51 Å, all at 4.73 Å, none at 6.21 Å, half at 6.24 Å and all at 7.12 Å", "energy_meV_per_magnetic_atom": -4.7}, {"order": "spins opposed in half of the Ni–Ni pairs at 4.51 Å, none at 4.73 Å, all at 6.21 Å, half at 6.24 Å and none at 7.12 Å", "energy_meV_per_magnetic_atom": -3.6}, {"order": "spins opposed in all of the Ni–Ni pairs at 4.51 Å, none at 4.73 Å, none at 6.21 Å, all at 6.24 Å and none at 7.12 Å", "energy_meV_per_magnetic_atom": -0.6}, {"order": "parallel spins", "energy_meV_per_magnetic_atom": 0}]}, "structure": {"cell": {"a": 6.208, "b": 7.123, "c": 4.735}, "sites": [["Ag", "4b", 0.235, 0.1093, 0], ["Ni", "2a", 0, 0.6579, 0.0077], ["P", "2a", 0, 0.3966, 0.5307], ["O", "2a", 0, 0.4003, 0.8553], ["O", "2a", 0, 0.6007, 0.4193], ["O", "4b", 0.1998, 0.2867, 0.4289]], "relaxed_in": "r²SCAN+U (U = 2.4 eV on Ni)", "starting_structure": "a calculated one from the Alexandria database"}, "ground_state": {"method": "r²SCAN+U", "program": "dft", "energy_above_hull_meV_per_atom": 183}, "notes_on_the_results": {"notes": ["By their coarse meshes of k-points, the list's energies can be several meV off.", "Spins are opposed in half of the Ni–Ni pairs at 4.51 Å and in all at 4.73 Å. The spins form (111) layers 1.1 to 2.3 Å apart, two up and two down.", "This is the lowest state found from 13 collinear starts. The list's distances and energies, per Ni, are from rougher runs with fewer k-points, on the structure relaxed from parallel spins. With the full k-points, and relaxed only where that promised a gain, this state lies 8.0 meV per Ni below parallel spins. Relaxing this order promised next to no gain, so its structure is the one to which the parallel start relaxed. The list leaves out further states, from +0.2 up.", "The electrons with a U may settle in several states, and this is the lowest that a search found in this cell.", "The crystal comes out as a metal with its U, which suits insulators: a U favours moments, and an order of charges or orbitals that would open a gap can be missed."]}}